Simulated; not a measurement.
{"formula": "RuRhPt6", "space_group": "C2/m", "property": "orbital make-up of the electronic states", "method": {"name": "r²SCAN, with Löwdin's projections of the states", "program": "our DFT code", "known_error": "In our tests on 61 crystals, our DFT code and VASP agreed within 0.05 eV on a centre and 1 point on a share nine times in ten, but another choice of orbitals often changes a share by 10 to 60% of itself, and typically moves a centre by 0.1 eV, or by 0.3 for an early metal's d and 0.7 for a metal's p."}, "notes": ["Our DFT code projects the states on free atoms' orbitals, made orthogonal by Löwdin's method, and our own script averages over energy, so counts and shares are approximate.", "A shell's centre is the mean energy of the middle 80% of its filled states, over all its element's atoms, and its marks are the means around their 10% and 90% points. Its count includes its share of the bonds, so a formally empty shell has one too.", "Energies are from the Fermi level, and states are counted down to −12 eV. A shell may have gaps between its marks, so its centre is a mean and needn't be a level. Weight in a distant band can pull a mark far out, and the centre too.", "Densities of states are of both spins, and are converged to about 5%, except beside narrow peaks and in dips. Those at the Fermi level are averaged over about 0.1 eV, so beside a steep edge they take in its tail.", "The rest of the states lies in shells that aren't named, such as most elements' outer s, or in no orbital, as between the atoms. Most metals' empty p shells aren't projected on, so their neighbours' counts and shares take in part of that weight.", "These states are calculated without spin–orbit coupling, which would split Pt 5d.", "The remaining notes are on the crystal's structure and ground state.", "The magnetic orders were compared without spin–orbit coupling, which is strong on Ru, and can change which is lowest.", "r²SCAN can give a metal moments that are too large, or that the real one lacks, and can choose the wrong order."], "structure": {"cell": {"a": 8.772, "b": 3.899, "c": 7.795, "beta": 116.42}, "sites": [["Ru", "2a", 0, 0, 0], ["Rh", "2c", 0, 0, 0.5], ["Pt", "4i", 0.2498, 0, 0.8756], ["Pt", "4i", 0.2505, 0, 0.3746], ["Pt", "4i", 0.4989, 0, 0.7529]], "relaxed_in": "r²SCAN", "starting_structure": "a calculated one from the Alexandria database"}, "values": {"filled_shells": {"Ru 4d": {"electrons_per_atom": 7.1, "centre_eV": -2.95, "lower_mark_eV": -6.2, "upper_mark_eV": -0.5}, "Rh 4d": {"electrons_per_atom": 8.2, "centre_eV": -2.64, "lower_mark_eV": -5.7, "upper_mark_eV": -0.5}, "Pt 5d": {"electrons_per_atom": 8.9, "centre_eV": -3.67, "lower_mark_eV": -6.2, "upper_mark_eV": -0.8}}, "states_at_the_fermi_level_per_eV_per_atom": 1.31, "mean_states_per_eV_per_atom_in_ranges_from_the_fermi_level": {"−1.5 to 0 eV": 1.22, "−0.3 to 0 eV": 1.39, "0 to 0.3 eV": 1.17, "0 to 1.5 eV": 0.77}, "shares_at_the_fermi_level_percent": {"Pt 5d": 63, "Ru 4d": 18, "Rh 4d": 16, "the rest": 4}, "states_at_the_fermi_level_per_eV_per_atom_of_its_element": {"Ru 4d": 1.84, "Rh 4d": 1.65, "Pt 5d": 1.09}}, "ground_state": {"method": "r²SCAN", "program": "our DFT code", "energy_above_hull_meV_per_atom": 16, "magnetic_order": "ferromagnetic"}, "notes_on_the_results": {"notes": ["Within 1.5 eV of the Fermi level the density of states, per eV and atom and averaged over about 0.1 eV, is highest (1.40) at −0.10 eV. Within 1.5 eV of the Fermi level it is lowest (0.27) at the upper end of that range."]}, "run_times": {"this_property": ["Our DFT code, r²SCAN single point with density of states (8 atoms, 10×10×10 k-mesh, 19×19×19 k-mesh for the density of states, spin-polarised): 6.7 min on 16 vCPUs (AMD EPYC)."]}}